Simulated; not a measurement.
{"formula": "CaAg10Zn2", "space_group": "Fmmm", "property": "orbital make-up of the electronic states", "method": {"name": "r²SCAN, with Löwdin's projections of the states", "program": "our DFT code", "known_error": "In our tests on 61 crystals, our DFT code and VASP agreed within 0.05 eV on a centre and 1 point on a share nine times in ten, but another choice of orbitals often changes a share by 10 to 60% of itself, and typically moves a centre by 0.1 eV, or by 0.3 for an early metal's d and 0.7 for a metal's p."}, "notes": ["Our DFT code projects the states on free atoms' orbitals, made orthogonal by Löwdin's method, and our own script averages over energy, so counts and shares are approximate.", "A shell's centre is the mean energy of the middle 80% of its filled states, over all its element's atoms, and its marks are the means around their 10% and 90% points. Its count includes its share of the bonds, so a formally empty shell has one too.", "In our tests against measurement (in arXiv:1505.05245 and arXiv:2007.11150), r²SCAN put the d states of Zn and Cd 1.6 to 3.2 eV too high.", "Energies are from the Fermi level, and states are counted down to −12 eV, or −17 for Zn 3d. A shell may have gaps between its marks, so its centre is a mean and needn't be a level. Weight in a distant band can pull a mark far out, and the centre too.", "Densities of states are of both spins, and are converged to about 5%, except beside narrow peaks and in dips. Those at the Fermi level are averaged over about 0.1 eV, so beside a steep edge they take in its tail.", "The empty d shell of Ca is projected on for the shares, and not for the counts.", "The d shell of Ca is wide enough to take in part of the neighbours' states, so its weight at the Fermi level can be too high."], "caution": "Some of these results are doubtful; see the notes after them.", "structure": {"cell": {"a": 5.332, "b": 13.354, "c": 13.307}, "sites": [["Ca", "4a", 0, 0, 0], ["Ag", "8e", 0.25, 0.25, 0], ["Ag", "16m", 0, 0.1059, 0.3878], ["Ag", "16m", 0, 0.1724, 0.1784], ["Zn", "8d", 0.25, 0, 0.25]], "relaxed_in": "r²SCAN", "starting_structure": "a calculated one from the Alexandria database"}, "values": {"filled_shells": {"Ag 4d": {"electrons_per_atom": 9.9, "centre_eV": -4.91, "lower_mark_eV": -6.2, "upper_mark_eV": -3.7}, "Zn 3d": {"electrons_per_atom": 10.0, "centre_eV": -7.69, "lower_mark_eV": -8.0, "upper_mark_eV": -6.9}}, "states_at_the_fermi_level_per_eV_per_atom": 0.29, "mean_states_per_eV_per_atom_in_ranges_from_the_fermi_level": {"−1.5 to 0 eV": 0.27, "−0.3 to 0 eV": 0.29, "0 to 0.3 eV": 0.31, "0 to 1.5 eV": 0.33}, "shares_at_the_fermi_level_percent": {"Ca 3d": 11, "Ag 4d": 10, "the rest": 79}, "states_at_the_fermi_level_per_eV_per_atom_of_its_element": {"Ca 3d": 0.41, "Ag 4d": 0.036, "Zn 3d": 0.007}}, "ground_state": {"method": "r²SCAN", "program": "our DFT code", "energy_above_hull_meV_per_atom": 15, "magnetic_order": "none"}, "notes_on_the_results": {"notes": ["Within 1.5 eV of the Fermi level the density of states, per eV and atom and averaged over about 0.1 eV, is highest (0.36) at +0.95 eV. Within 1.5 eV of the Fermi level it is lowest (0.26) at −1.15 eV.", "The rest of the states lies in shells that aren't named, such as most elements' outer s, or in no orbital, as between the atoms. At the Fermi level it is so large that the named shells are a poor description. Most metals' empty p shells aren't projected on, so their neighbours' counts and shares take in part of that weight."]}, "run_times": {"this_property": ["Our DFT code, r²SCAN single point with density of states, 2 runs (13 atoms, 8×8×8 k-mesh, 14×14×14 k-mesh for the density of states): 70 to 75 s each on 16 vCPUs (AMD EPYC).", "Of these, the runs added for the analysis of the shells (methods run: r²SCAN) used 20 vCPU-minutes.", "Of these, the runs added for the analysis of the Fermi level (methods run: r²SCAN) used 19 vCPU-minutes.", "A calculation may also rest on runs that weren't added for it."]}}